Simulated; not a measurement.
{"formula": "ThS2", "space_group": "Pnma", "property": "refractive index and optical absorption", "method": {"name": "r²SCAN by independent particles, moved to HSE06's gap, without excitons, local fields, phonons or spin–orbit coupling", "program": "dft", "known_error": "In our tests on 54 crystals with direct gaps over 1.2 eV, it missed the refractive index measured below the gap by 3% on average, while Abbe numbers were about a quarter too high, and absorption near the edge was often only half the measured."}, "notes": ["The onsets share the error of HSE06's gap. In our tests on 150 semiconductors to which it gave 1 to 4 eV, HSE06 missed the measured gap by 0.3 eV on average, and was up to about 1 eV too narrow in ionic ones.", "The remaining notes are on the crystal's structure and ground state.", "A real form can lie above another if it is made at high pressure or temperature. DFT can also misrank two forms, as r²SCAN puts rutile above anatase, and hcp Co above bcc.", "The gap in r²SCAN is typically 20 to 30% too narrow, by our tests."], "caution": "Some of these results are doubtful; see the notes after them.", "structure": {"cell": {"a": 7.287, "b": 4.31, "c": 8.648}, "sites": [["Th", "4c", 0.2499, 0.25, 0.1163], ["S", "4c", 0.3605, 0.25, 0.4287], ["S", "4c", 0.4729, 0.25, 0.8354]], "relaxed_in": "r²SCAN", "starting_structure": "a measured one from the Crystallography Open Database"}, "values": {"refractive_index_at_long_wavelengths": 2.84, "electronic_permittivity": 8.06, "refractive_index_at_589_nm": 3.07, "refractive_index_at_589_nm_by_polarisation": {"along a": 3.05, "along b": 3.1, "along c": 3.07}, "birefringence_at_long_wavelengths": 0.02, "birefringence_at_589_nm": 0.047, "abbe_number": null, "onset_of_direct_absorption_at_1_per_μm_eV": 2.71, "onset_above_band_gap_eV": 0.87, "onset_of_direct_absorption_at_10_per_μm_eV": 3.35, "direct_absorption_at_589_nm_per_μm": 0.086, "efficiency_of_an_ideal_solar_cell_0.5_μm_thick_by_direct_absorption_percent": 8.4}, "ground_state": {"method": "r²SCAN", "program": "dft", "energy_above_hull_meV_per_atom": 13, "magnetic_order": "none"}, "notes_on_the_results": {"notes": ["Every transition is moved up by 0.42 eV, which makes the least direct gap 1.84 eV, as in HSE06. That is also its band gap.", "The transition across r²SCAN's least direct gap, at Γ, is forbidden or nearly so: its Kane energy 2|p|²/m is under 0.01 eV. The first transition at that point whose mean Kane energy is 1 eV or more lies 1.40 eV higher.", "Direct absorption that is under 1 per μm, but can still matter in a thick piece, begins at the least direct gap of 1.84 eV.", "Some polarisation reaches 1 per μm at 2.65 eV, and at 2.94 eV all of them do, a spread of 0.29 eV. By axis, it is first reached at 2.71 eV along a, 2.65 eV along b and 2.94 eV along c.", "Up to 9 eV, the mean ε₂, smoothed, has peaks of 11 at 4.9 eV and 10 at 6.8 eV.", "Light of 589 nm lies above the direct gap, so the index there is the real part of a complex one, which we haven't tested and which can change fast with the wavelength. The mean index rises by 0.2114 from 656 to 486 nm, for an Abbe number of 9.8, which doesn't count, since the crystal absorbs at or near those wavelengths.", "Sunlight (AM1.5G) offers 18.6 mA/cm² above the band gap of 1.84 eV, of which a film 500 nm thick on a mirror, with no reflection at its front, absorbs 6.0. With only the radiative loss of a perfect absorber with that gap, a film's efficiency would be 8.4%.", "Spin–orbit coupling, which is left out, narrows the least direct gap by 0.09 eV, and may move the onsets by as much.", "The remaining notes are on the crystal's structure and ground state.", "The crystal lies 13 meV per atom above another structure of this formula, one from Alexandria in space group Fm-3m."]}, "run_times": {"this_property": ["HSE06 single point with band energies (12 atoms, 72 k-points, bands at 2 k-points): 36 s on 16 vCPUs (AMD EPYC).", "r²SCAN single point with independent-particle optics, 2 runs (12 atoms, 60 k-points): 16 s (1 k-point for the optics, 66 empty bands) and 6.1 min (99 empty bands) on 4 vCPUs (AMD EPYC).", "Together these used 35 vCPU-minutes."]}}